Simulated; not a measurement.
{"material": "LaS on GaP(001)", "family": "metallic compounds on III–V and II–VI semiconductors", "design": {"semiconductor": "GaP", "face": "(001)", "contact": "LaS"}, "name": "LaS on GaP(001)", "semiconductor": "GaP", "semiconductor_face": "(001)", "contact": "LaS", "contact_structure": "relaxed from COD 1539531", "contact_space_group": "Fm-3m", "spin": "none, so any magnetic order is left out", "terminating_element": null, "segregated_element": null, "method": "Periodic cells of alternating semiconductor and contact, each with two interfaces and its own orientation of the contact, which takes the strain. The learned potential PET-MAD chose each cell's endings and arrangement. Our DFT code then relaxed all but the semiconductor's middle in r²SCAN (PAW, 480 eV). A barrier joins r²SCAN's Fermi level to the bulk's HSE06 band edges through the electrostatic potential in that middle, with spin–orbit coupling in the valence edge. It and the interface energy are means of the cell's two interfaces. The interface energy is against the bulk semiconductor and the strained contact, whose strain energy is the learned potential's, at the chemical potentials given, which are in the middle of any range that is left free, and against the pure element for any added atoms. That with no reservoir has each cell at the potentials that favour it least, of those that the two crystals allow. A relaxation has settled once its forces are under 0.12 eV/Å and the next step promises under 0.03 eV, or once they are under 0.35 eV/Å and two steps have gained under 0.03 eV.", "check_against_measurements": {"summary": "This method failed its comparison with measurements on such contacts. Against 47 published barriers of cleanly laid contacts on III–V crystals, nearly all pure metals and two on an antimony-covered face, it was 0.30 eV off (root mean square), and 0.19 eV too low on average. The difference between two contacts on one crystal was 0.22 eV off, which is worse than the 0.17 eV of predicting none, though the difference between two semiconductors under one metal did beat that. These compounds, the ordered alloys and interface energies are unchecked. So these values are this method's, and aren't known to be a real contact's.", "properties": {}}, "notes": ["every interface is clean and at 0 K; the search lets the outer 3 to 4 Å of each crystal mix, which for a reactive metal can take up most or all of the contact, as that may be only 11 Å thick", "the search is short and can miss the lowest arrangement, and the barriers have no image lowering or band bending", "the k-mesh is shifted to leave out the zone's centre, so states at a band's very edge aren't sampled; a negative barrier means that the Fermi level lies in the band, and its size is rough", "VASP supplied the band edges' small steps from the k-mesh to the true extrema, and the spin–orbit shift"], "caution": "Some of these results are doubtful; see the notes after them.", "electron_barrier_eV": 0.92, "hole_barrier_eV": 1.31, "hse06_band_gap_eV": 2.23, "interface_energy_J_per_m2": 0.6, "interface_energy_with_no_reservoir_J_per_m2": 1.18, "values_are": "means over the cells", "cells_without_a_result": 0, "barrier_standard_error_eV": 0.17, "barrier_standard_error_is": "from the difference between a cell's two interfaces", "chemical_potentials_against_the_elements_eV": {"Ga": -0.53, "P": -0.53, "La": -2.44, "S": -2.44}, "cells": [{"contact_face": "(100)", "contact_strains_percent": [3.5, 3.5], "area_angstrom2": 74.3, "formula": "Ga40La21P45S21", "electron_barrier_eV": 0.92, "hole_barrier_eV": 1.32, "interface_energy_J_per_m2": 0.59, "rough_electron_barriers_at_the_semiconductors_upper_and_lower_faces_from_the_field_in_its_middle_eV": [1.22, 0.62], "k_mesh": [4, 4, 1], "largest_force_eV_per_angstrom": 0.103, "relaxation_settled": true, "thickest_mixed_layer_angstrom": 3.4, "contact_atoms": 42, "contact_atoms_over_3.6_angstrom_from_the_semiconductors": 26, "structure_from_the_learned_potential": {"lattice_angstrom": [[3.854, 7.707, 0.0], [-7.707, 3.854, 0.0], [0.907, -3.8, 39.905]], "species": ["S", "S", "S", "S", "La", "La", "La", "La", "S", "S", "S", "S", "La", "La", "La", "La", "La", "P", "P", "P", "P", "P", "Ga", "Ga", "Ga", "Ga", "Ga", "P", "P", "P", "P", "P", "Ga", "Ga", "Ga", "Ga", "Ga", "P", "P", "P", "P", "P", "Ga", "Ga", "Ga", "Ga", "Ga", "P", "P", "P", "P", "P", "Ga", "Ga", "Ga", "Ga", "Ga", "P", "P", "P", "P", "P", "Ga", "Ga", "Ga", "Ga", "Ga", "P", "P", "P", "P", "P", "Ga", "Ga", "Ga", "Ga", "Ga", "P", "P", "P", "P", "P", "Ga", "Ga", "Ga", "Ga", "Ga", "P", "P", "P", "P", "P", "Ga", "Ga", "Ga", "Ga", "Ga", "P", "P", "S", "P", "P", "La", "La", "La", "La", "S", "P", "S", "S", "S", "La", "La", "La", "La", "S", "S", "S", "S", "La", "La", "La", "La", "S", "S", "S", "S"], "cartesian_positions_angstrom": [[-3.823, 2.929, -16.35], [0.202, 0.98, -16.331], [-1.833, 6.826, -16.321], [2.058, 4.795, -16.325], [-2.787, 9.674, -16.211], [-4.685, 5.808, -16.14], [1.049, 7.711, -15.838], [-0.835, 3.893, -15.822], [-1.844, 1.931, -13.799], [0.102, 5.776, -13.559], [-3.116, 9.711, -13.464], [-4.268, 5.747, -13.385], [-2.01, 7.607, -11.755], [-1.905, 3.92, -11.707], [1.902, 7.66, -11.7], [-5.719, 7.782, -11.712], [-5.756, 3.872, -11.588], [-0.02, 9.6, -10.452], [0.035, 1.965, -10.441], [-3.902, 9.616, -10.274], [-0.011, 5.782, -10.247], [-3.803, 5.804, -10.212], [-1.924, 1.93, -8.906], [-1.934, 9.594, -8.853], [-5.777, 5.816, -8.828], [1.911, 5.763, -8.79], [-1.906, 5.796, -8.764], [-5.782, 3.846, -7.534], [1.936, 7.729, -7.515], [-1.931, 3.825, -7.502], [1.912, 3.848, -7.454], [-1.909, 7.722, -7.452], [0.023, 7.719, -6.105], [-3.86, 3.85, -6.126], [-3.852, 7.71, -6.101], [0.008, 0.003, -6.127], [-0.016, 3.845, -6.102], [-3.854, 1.927, -4.769], [-3.854, 5.781, -4.769], [-3.854, 9.634, -4.769], [0.0, 1.927, -4.769], [0.0, 5.781, -4.769], [1.927, 5.781, -3.406], [-1.927, 1.927, -3.406], [-1.927, 5.781, -3.406], [-1.927, 9.634, -3.406], [-5.781, 5.781, -3.406], [1.927, 7.708, -2.044], [-1.927, 3.854, -2.044], [-1.927, 7.708, -2.044], [-5.781, 3.854, -2.044], [1.927, 3.854, -2.044], [-3.854, 7.708, -0.681], [0.0, 0.0, -0.681], [0.0, 3.854, -0.681], [0.0, 7.708, -0.681], [-3.854, 3.854, -0.681], [-3.854, 9.634, 0.681], [0.0, 1.927, 0.681], [0.0, 5.781, 0.681], [0.0, 9.634, 0.681], [-3.854, 5.781, 0.681], [-1.927, 5.781, 2.044], [-1.927, 9.634, 2.044], [-5.781, 5.781, 2.044], [1.927, 5.781, 2.044], [-1.927, 1.927, 2.044], [-1.927, 7.708, 3.406], [-5.781, 3.854, 3.406], [1.927, 3.854, 3.406], [1.927, 7.708, 3.406], [-1.927, 3.854, 3.406], [0.0, 3.854, 4.769], [0.0, 7.708, 4.769], [-3.854, 3.854, 4.769], [-3.854, 7.708, 4.769], [-3.854, 11.561, 4.769], [-0.015, 5.777, 6.132], [0.009, 9.633, 6.125], [-3.842, 5.78, 6.128], [-3.847, 9.638, 6.122], [-0.018, 1.926, 6.131], [-5.781, 5.763, 7.466], [1.925, 5.828, 7.475], [-1.914, 9.611, 7.488], [-1.935, 1.933, 7.532], [-1.933, 5.771, 7.536], [1.928, 3.867, 8.775], [-5.79, 3.839, 8.822], [1.907, 7.716, 8.877], [-1.903, 7.702, 8.881], [-1.925, 3.85, 8.924], [-3.903, 7.785, 10.143], [-3.846, 11.548, 10.207], [0.113, 3.914, 10.216], [-3.929, 3.703, 10.229], [0.023, 7.73, 10.316], [0.176, 1.92, 11.505], [-3.896, 9.634, 11.577], [-3.813, 5.774, 11.568], [-0.09, 5.814, 11.721], [-0.055, 9.618, 11.815], [-1.701, 3.542, 12.829], [-2.256, 7.892, 13.124], [1.994, 6.631, 13.648], [-5.782, 5.15, 13.698], [-5.215, 7.84, 14.736], [-0.951, 1.417, 14.99], [-2.282, 10.38, 15.059], [-3.024, 4.709, 15.056], [-0.457, 7.306, 15.225], [-3.473, 2.14, 16.244], [-7.558, 3.85, 17.204], [-1.819, 5.955, 17.296], [-5.747, 7.748, 17.467], [-4.89, 4.982, 17.904], [-0.884, 3.207, 17.934], [-2.995, 8.59, 17.942], [1.292, 6.698, 17.931], [1.053, 6.848, 20.708], [-2.831, 8.769, 20.715], [-0.913, 2.977, 20.718], [-4.779, 4.893, 20.714], [-1.871, 5.882, 20.655], [-5.728, 7.783, 20.891], [-3.789, 2.009, 20.782], [-7.642, 3.944, 20.894]]}, "structure_relaxed_in_r2scan": {"lattice_angstrom": [[3.854, 7.707, 0.0], [-7.707, 3.854, 0.0], [0.947, -3.779, 39.845]], "species": ["S", "S", "S", "S", "La", "La", "La", "La", "S", "S", "S", "S", "La", "La", "La", "La", "La", "P", "P", "P", "P", "P", "Ga", "Ga", "Ga", "Ga", "Ga", "P", "P", "P", "P", "P", "Ga", "Ga", "Ga", "Ga", "Ga", "P", "P", "P", "P", "P", "Ga", "Ga", "Ga", "Ga", "Ga", "P", "P", "P", "P", "P", "Ga", "Ga", "Ga", "Ga", "Ga", "P", "P", "P", "P", "P", "Ga", "Ga", "Ga", "Ga", "Ga", "P", "P", "P", "P", "P", "Ga", "Ga", "Ga", "Ga", "Ga", "P", "P", "P", "P", "P", "Ga", "Ga", "Ga", "Ga", "Ga", "P", "P", "P", "P", "P", "Ga", "Ga", "Ga", "Ga", "Ga", "P", "P", "S", "P", "P", "La", "La", "La", "La", "S", "P", "S", "S", "S", "La", "La", "La", "La", "S", "S", "S", "S", "La", "La", "La", "La", "S", "S", "S", "S"], "cartesian_positions_angstrom": [[-3.869, 2.926, -16.3], [0.181, 0.97, -16.292], [-1.871, 6.851, -16.285], [2.026, 4.78, -16.293], [-2.834, 9.677, -16.14], [-4.715, 5.797, -16.099], [1.038, 7.723, -15.797], [-0.883, 3.881, -15.782], [-1.861, 1.931, -13.773], [0.058, 5.788, -13.559], [-3.376, 9.746, -13.414], [-4.172, 5.672, -13.372], [-2.0, 7.6, -11.822], [-1.912, 3.922, -11.702], [1.939, 7.644, -11.702], [-5.683, 7.801, -11.805], [-5.758, 3.864, -11.609], [-0.035, 9.597, -10.438], [0.066, 1.967, -10.434], [-3.9, 9.604, -10.237], [0.007, 5.783, -10.251], [-3.791, 5.814, -10.215], [-1.915, 1.93, -8.94], [-1.926, 9.596, -8.868], [-5.765, 5.82, -8.854], [1.91, 5.767, -8.79], [-1.892, 5.797, -8.782], [-5.776, 3.852, -7.535], [1.933, 7.74, -7.516], [-1.923, 3.822, -7.512], [1.915, 3.846, -7.456], [-1.905, 7.722, -7.458], [0.023, 7.72, -6.119], [-3.856, 3.849, -6.143], [-3.849, 7.708, -6.117], [0.009, 0.004, -6.144], [-0.014, 3.843, -6.117], [-3.854, 1.927, -4.769], [-3.854, 5.781, -4.769], [-3.854, 9.634, -4.769], [0.0, 1.927, -4.769], [0.0, 5.781, -4.769], [1.927, 5.781, -3.406], [-1.927, 1.927, -3.406], [-1.927, 5.781, -3.406], [-1.927, 9.634, -3.406], [-5.781, 5.781, -3.406], [1.927, 7.708, -2.044], [-1.927, 3.854, -2.044], [-1.927, 7.708, -2.044], [-5.781, 3.854, -2.044], [1.927, 3.854, -2.044], [-3.854, 7.708, -0.681], [0.0, 0.0, -0.681], [0.0, 3.854, -0.681], [0.0, 7.708, -0.681], [-3.854, 3.854, -0.681], [-3.854, 9.634, 0.681], [0.0, 1.927, 0.681], [0.0, 5.781, 0.681], [0.0, 9.634, 0.681], [-3.854, 5.781, 0.681], [-1.927, 5.781, 2.044], [-1.927, 9.634, 2.044], [-5.781, 5.781, 2.044], [1.927, 5.781, 2.044], [-1.927, 1.927, 2.044], [-1.927, 7.708, 3.406], [-5.781, 3.854, 3.406], [1.927, 3.854, 3.406], [1.927, 7.708, 3.406], [-1.927, 3.854, 3.406], [0.0, 3.854, 4.769], [0.0, 7.708, 4.769], [-3.854, 3.854, 4.769], [-3.854, 7.708, 4.769], [-3.854, 11.561, 4.769], [-0.018, 5.775, 6.132], [0.009, 9.633, 6.127], [-3.846, 5.78, 6.129], [-3.852, 9.637, 6.12], [-0.016, 1.924, 6.133], [-5.782, 5.762, 7.471], [1.922, 5.816, 7.474], [-1.921, 9.607, 7.482], [-1.934, 1.929, 7.529], [-1.937, 5.764, 7.531], [1.922, 3.863, 8.789], [-5.79, 3.833, 8.822], [1.903, 7.706, 8.871], [-1.909, 7.698, 8.87], [-1.929, 3.845, 8.921], [-3.897, 7.772, 10.14], [-3.851, 11.539, 10.199], [0.094, 3.902, 10.226], [-3.928, 3.688, 10.228], [0.008, 7.721, 10.306], [0.158, 1.901, 11.513], [-3.878, 9.628, 11.563], [-3.824, 5.765, 11.562], [-0.127, 5.818, 11.717], [-0.059, 9.591, 11.801], [-1.724, 3.523, 12.828], [-2.271, 7.892, 13.152], [1.982, 6.648, 13.588], [-5.787, 5.208, 13.728], [-5.208, 7.885, 14.754], [-0.961, 1.414, 14.99], [-2.241, 10.41, 15.058], [-3.008, 4.743, 15.053], [-0.44, 7.331, 15.228], [-3.462, 2.165, 16.281], [-7.547, 3.846, 17.207], [-1.799, 5.982, 17.29], [-5.726, 7.776, 17.502], [-4.903, 5.018, 17.875], [-0.873, 3.23, 17.911], [-2.985, 8.606, 17.923], [1.296, 6.702, 17.922], [1.058, 6.863, 20.707], [-2.828, 8.79, 20.711], [-0.902, 2.971, 20.701], [-4.764, 4.899, 20.695], [-1.862, 5.898, 20.628], [-5.719, 7.793, 20.849], [-3.779, 2.024, 20.764], [-7.634, 3.961, 20.848]]}}, {"contact_face": "(311)", "contact_strains_percent": [6.9, -3.3], "area_angstrom2": 89.1, "formula": "Ga54La23P63S21", "electron_barrier_eV": 0.93, "hole_barrier_eV": 1.3, "interface_energy_J_per_m2": 0.62, "rough_electron_barriers_at_the_semiconductors_upper_and_lower_faces_from_the_field_in_its_middle_eV": [0.78, 1.08], "k_mesh": [4, 2, 1], "largest_force_eV_per_angstrom": 0.054, "relaxation_settled": true, "thickest_mixed_layer_angstrom": 0.6, "contact_atoms": 44, "contact_atoms_over_3.6_angstrom_from_the_semiconductors": 26, "structure_from_the_learned_potential": {"lattice_angstrom": [[-7.707, 0.0, 0.0], [-3.854, -11.561, 0.0], [-1.963, 2.805, 40.416]], "species": ["S", "S", "S", "La", "La", "S", "S", "S", "La", "La", "P", "La", "P", "La", "P", "P", "P", "P", "P", "P", "Ga", "Ga", "Ga", "Ga", "Ga", "Ga", "P", "P", "P", "P", "P", "P", "Ga", "Ga", "Ga", "Ga", "Ga", "Ga", "P", "P", "P", "P", "P", "P", "Ga", "Ga", "Ga", "Ga", "Ga", "Ga", "P", "P", "P", "P", "P", "P", "Ga", "Ga", "Ga", "Ga", "Ga", "Ga", "P", "P", "P", "P", "P", "P", "Ga", "Ga", "Ga", "Ga", "Ga", "Ga", "P", "P", "P", "P", "P", "P", "Ga", "Ga", "Ga", "Ga", "Ga", "Ga", "P", "P", "P", "P", "P", "P", "Ga", "Ga", "Ga", "Ga", "Ga", "Ga", "P", "P", "P", "P", "P", "P", "Ga", "Ga", "Ga", "Ga", "Ga", "Ga", "P", "P", "P", "P", "P", "P", "Ga", "Ga", "Ga", "Ga", "Ga", "Ga", "P", "P", "P", "P", "P", "P", "La", "P", "La", "La", "S", "La", "S", "S", "La", "S", "S", "S", "La", "La", "La", "S", "S", "S", "La", "La", "La", "S", "S", "S", "La", "La", "La", "S", "S", "S", "La", "La", "La"], "cartesian_positions_angstrom": [[-8.832, -9.466, -17.653], [-3.842, -1.942, -17.561], [-2.669, -5.751, -17.299], [-6.497, -11.151, -16.379], [-1.362, -3.344, -16.325], [-5.24, -8.514, -16.164], [-7.763, -0.758, -16.081], [-6.627, -4.891, -16.035], [-7.881, -7.658, -15.181], [-5.434, -2.034, -14.979], [-8.8, -10.605, -14.714], [-4.255, -5.869, -14.489], [-2.574, -1.926, -14.022], [-3.748, -9.796, -14.05], [-2.013, -3.909, -13.208], [-9.821, -7.485, -13.046], [-1.958, -0.073, -13.034], [-5.876, -7.777, -12.969], [-5.706, -3.954, -12.917], [-5.554, -0.108, -12.873], [-7.709, -3.914, -11.718], [-7.813, -7.669, -11.624], [-7.7, -0.125, -11.575], [-3.856, -3.842, -11.556], [-3.967, -7.612, -11.503], [-7.575, -11.518, -11.456], [-3.876, -9.656, -10.283], [-7.67, -2.018, -10.252], [-7.775, -5.763, -10.247], [-7.726, -9.569, -10.212], [-3.765, -1.935, -10.191], [-3.866, -5.737, -10.14], [-9.651, -9.648, -8.867], [-5.794, -9.6, -8.862], [-5.731, -1.952, -8.872], [-5.839, -5.757, -8.861], [-1.87, -1.936, -8.824], [-9.636, -5.79, -8.814], [-5.784, -0.016, -7.516], [-5.767, -11.544, -7.507], [-5.784, -7.687, -7.497], [-9.645, -7.73, -7.488], [-5.786, -3.85, -7.485], [-1.912, -3.858, -7.468], [-7.71, -7.713, -6.129], [-7.7, -3.851, -6.114], [-3.86, -7.703, -6.126], [-3.852, -3.853, -6.126], [-3.85, 0.0, -6.14], [-7.701, 0.003, -6.131], [-7.708, -5.781, -4.769], [-7.708, -1.927, -4.769], [-3.854, -5.781, -4.769], [-3.854, -1.927, -4.769], [-7.708, -9.634, -4.769], [-3.854, -9.634, -4.769], [-5.781, -9.634, -3.406], [-5.781, -5.781, -3.406], [-9.634, -9.634, -3.406], [-1.927, -5.781, -3.406], [-1.927, -1.927, -3.406], [-5.781, -1.927, -3.406], [-5.781, -7.708, -2.044], [-5.781, -3.854, -2.044], [-9.634, -7.708, -2.044], [-1.927, -3.854, -2.044], [-1.927, 0.0, -2.044], [-5.781, 0.0, -2.044], [-3.854, -11.561, -0.681], [-3.854, -7.708, -0.681], [-7.708, -11.561, -0.681], [-7.708, -7.708, -0.681], [-7.708, -3.854, -0.681], [-3.854, -3.854, -0.681], [-3.854, -9.634, 0.681], [-3.854, -5.781, 0.681], [-7.708, -9.634, 0.681], [-7.708, -5.781, 0.681], [-7.708, -1.927, 0.681], [-3.854, -1.927, 0.681], [-5.781, -1.927, 2.044], [-9.634, -9.634, 2.044], [-1.927, -1.927, 2.044], [-5.781, -9.634, 2.044], [-5.781, -5.781, 2.044], [-9.634, -5.781, 2.044], [-5.781, 0.0, 3.406], [-9.634, -7.708, 3.406], [-1.927, 0.0, 3.406], [-5.781, -7.708, 3.406], [-5.781, -3.854, 3.406], [-1.927, -3.854, 3.406], [-3.854, -3.854, 4.769], [-7.708, -11.561, 4.769], [-7.708, -3.854, 4.769], [-3.854, -11.561, 4.769], [-3.854, -7.708, 4.769], [-7.708, -7.708, 4.769], [-3.826, -1.919, 6.145], [-7.737, -9.637, 6.145], [-7.736, -1.927, 6.136], [-3.82, -9.643, 6.134], [-3.835, -5.778, 6.124], [-7.738, -5.784, 6.137], [-5.78, -5.739, 7.422], [-5.772, -9.761, 7.417], [-5.784, -1.855, 7.433], [-1.942, -5.762, 7.531], [-9.638, -9.601, 7.566], [-1.921, -1.969, 7.564], [-5.738, -7.78, 8.635], [-5.836, -3.787, 8.74], [-9.618, -11.536, 8.884], [-1.886, -0.039, 8.93], [-2.013, -3.911, 8.982], [-9.656, -7.628, 9.006], [-7.506, -7.815, 10.077], [-7.682, -3.804, 10.169], [-4.066, -7.788, 10.215], [-7.687, -11.554, 10.248], [-4.057, -3.82, 10.239], [-11.505, -11.484, 10.298], [-6.986, -5.806, 11.383], [-7.428, -9.572, 11.593], [-4.712, -5.809, 11.563], [-7.771, -1.924, 11.619], [-3.936, -2.016, 11.741], [-3.666, -9.535, 11.799], [-9.591, -7.095, 12.409], [-5.917, -2.438, 12.706], [-9.18, -11.119, 13.112], [-5.474, -9.535, 14.119], [-9.162, -4.67, 14.175], [-6.362, -5.534, 14.253], [-7.947, -8.113, 14.457], [-2.844, -0.403, 14.485], [-8.179, -2.035, 14.64], [-10.733, -11.106, 15.695], [-4.27, -7.247, 15.632], [-5.526, -3.4, 15.966], [-2.969, -4.81, 16.638], [-4.309, -0.919, 16.838], [-9.49, -8.636, 16.752], [-6.935, -9.987, 17.638], [-8.171, -6.165, 17.601], [-1.756, -2.338, 17.557], [-5.625, -7.561, 18.4], [-6.904, -3.702, 18.463], [-4.379, -11.395, 18.448], [-5.695, -1.249, 19.4], [-3.103, -8.933, 19.32], [-4.339, -5.085, 19.298], [-8.28, -10.346, 20.242], [-9.514, -6.475, 20.209], [-3.131, -2.623, 20.294], [-8.243, -4.033, 21.01], [-1.897, -0.148, 21.167], [-6.992, -7.86, 21.097], [-7.097, -1.592, 21.963], [-4.419, -9.2, 21.901], [-5.652, -5.398, 21.938]]}, "structure_relaxed_in_r2scan": {"lattice_angstrom": [[-7.707, 0.0, 0.0], [-3.854, -11.561, 0.0], [-1.961, 2.796, 40.405]], "species": ["S", "S", "S", "La", "La", "S", "S", "S", "La", "La", "P", "La", "P", "La", "P", "P", "P", "P", "P", "P", "Ga", "Ga", "Ga", "Ga", "Ga", "Ga", "P", "P", "P", "P", "P", "P", "Ga", "Ga", "Ga", "Ga", "Ga", "Ga", "P", "P", "P", "P", "P", "P", "Ga", "Ga", "Ga", "Ga", "Ga", "Ga", "P", "P", "P", "P", "P", "P", "Ga", "Ga", "Ga", "Ga", "Ga", "Ga", "P", "P", "P", "P", "P", "P", "Ga", "Ga", "Ga", "Ga", "Ga", "Ga", "P", "P", "P", "P", "P", "P", "Ga", "Ga", "Ga", "Ga", "Ga", "Ga", "P", "P", "P", "P", "P", "P", "Ga", "Ga", "Ga", "Ga", "Ga", "Ga", "P", "P", "P", "P", "P", "P", "Ga", "Ga", "Ga", "Ga", "Ga", "Ga", "P", "P", "P", "P", "P", "P", "Ga", "Ga", "Ga", "Ga", "Ga", "Ga", "P", "P", "P", "P", "P", "P", "La", "P", "La", "La", "S", "La", "S", "S", "La", "S", "S", "S", "La", "La", "La", "S", "S", "S", "La", "La", "La", "S", "S", "S", "La", "La", "La", "S", "S", "S", "La", "La", "La"], "cartesian_positions_angstrom": [[-8.81, -9.377, -17.662], [-3.844, -1.884, -17.561], [-2.627, -5.748, -17.293], [-6.527, -11.015, -16.554], [-1.356, -3.286, -16.377], [-5.222, -8.418, -16.182], [-7.784, -0.666, -16.079], [-6.637, -4.828, -16.02], [-7.89, -7.59, -15.238], [-5.415, -1.998, -15.006], [-8.766, -10.568, -14.711], [-4.242, -5.841, -14.53], [-2.488, -1.974, -14.03], [-3.764, -9.812, -14.137], [-2.022, -3.918, -13.135], [-9.827, -7.5, -13.055], [-1.951, -0.097, -13.031], [-5.877, -7.774, -12.994], [-5.701, -3.952, -12.924], [-5.548, -0.095, -12.89], [-7.706, -3.924, -11.749], [-7.81, -7.681, -11.651], [-7.697, -0.129, -11.588], [-3.863, -3.854, -11.55], [-3.977, -7.629, -11.532], [-7.574, -11.549, -11.47], [-3.886, -9.661, -10.29], [-7.666, -2.027, -10.262], [-7.774, -5.775, -10.259], [-7.73, -9.583, -10.225], [-3.773, -1.943, -10.175], [-3.875, -5.759, -10.143], [-9.661, -9.65, -8.888], [-5.798, -9.61, -8.876], [-5.742, -1.954, -8.875], [-5.844, -5.773, -8.872], [-1.866, -1.94, -8.838], [-9.641, -5.797, -8.834], [-5.788, -0.014, -7.517], [-5.769, -11.549, -7.509], [-5.79, -7.699, -7.498], [-9.646, -7.733, -7.495], [-5.788, -3.86, -7.488], [-1.911, -3.863, -7.476], [-7.716, -7.716, -6.136], [-7.702, -3.854, -6.12], [-3.863, -7.705, -6.134], [-3.852, -3.855, -6.135], [-3.853, -0.001, -6.148], [-7.705, 0.003, -6.136], [-7.708, -5.781, -4.769], [-7.708, -1.927, -4.769], [-3.854, -5.781, -4.769], [-3.854, -1.927, -4.769], [-7.708, -9.634, -4.769], [-3.854, -9.634, -4.769], [-5.781, -9.634, -3.406], [-5.781, -5.781, -3.406], [-9.634, -9.634, -3.406], [-1.927, -5.781, -3.406], [-1.927, -1.927, -3.406], [-5.781, -1.927, -3.406], [-5.781, -7.708, -2.044], [-5.781, -3.854, -2.044], [-9.634, -7.708, -2.044], [-1.927, -3.854, -2.044], [-1.927, 0.0, -2.044], [-5.781, 0.0, -2.044], [-3.854, -11.561, -0.681], [-3.854, -7.708, -0.681], [-7.708, -11.561, -0.681], [-7.708, -7.708, -0.681], [-7.708, -3.854, -0.681], [-3.854, -3.854, -0.681], [-3.854, -9.634, 0.681], [-3.854, -5.781, 0.681], [-7.708, -9.634, 0.681], [-7.708, -5.781, 0.681], [-7.708, -1.927, 0.681], [-3.854, -1.927, 0.681], [-5.781, -1.927, 2.044], [-9.634, -9.634, 2.044], [-1.927, -1.927, 2.044], [-5.781, -9.634, 2.044], [-5.781, -5.781, 2.044], [-9.634, -5.781, 2.044], [-5.781, 0.0, 3.406], [-9.634, -7.708, 3.406], [-1.927, 0.0, 3.406], [-5.781, -7.708, 3.406], [-5.781, -3.854, 3.406], [-1.927, -3.854, 3.406], [-3.854, -3.854, 4.769], [-7.708, -11.561, 4.769], [-7.708, -3.854, 4.769], [-3.854, -11.561, 4.769], [-3.854, -7.708, 4.769], [-7.708, -7.708, 4.769], [-3.833, -1.92, 6.148], [-7.739, -9.637, 6.147], [-7.737, -1.929, 6.138], [-3.83, -9.641, 6.133], [-3.837, -5.779, 6.12], [-7.742, -5.785, 6.137], [-5.78, -5.75, 7.426], [-5.779, -9.751, 7.44], [-5.791, -1.862, 7.455], [-1.95, -5.775, 7.537], [-9.648, -9.613, 7.569], [-1.927, -1.964, 7.569], [-5.73, -7.764, 8.663], [-5.852, -3.807, 8.75], [-9.641, -11.545, 8.89], [-1.895, -0.034, 8.93], [-2.025, -3.916, 8.968], [-9.659, -7.646, 8.991], [-7.529, -7.793, 10.09], [-7.706, -3.814, 10.195], [-4.045, -7.79, 10.25], [-7.706, -11.556, 10.25], [-4.068, -3.827, 10.253], [-11.524, -11.512, 10.339], [-6.984, -5.802, 11.422], [-7.38, -9.574, 11.546], [-4.753, -5.807, 11.601], [-7.815, -1.946, 11.628], [-3.981, -1.994, 11.722], [-3.609, -9.562, 11.789], [-9.622, -7.042, 12.545], [-5.936, -2.301, 12.705], [-9.04, -11.012, 13.249], [-5.389, -9.554, 14.118], [-9.166, -4.67, 14.177], [-6.405, -5.603, 14.367], [-7.922, -8.189, 14.435], [-2.772, -0.424, 14.518], [-8.085, -2.045, 14.722], [-10.729, -11.069, 15.71], [-4.227, -7.257, 15.602], [-5.54, -3.401, 15.95], [-2.979, -4.786, 16.658], [-4.296, -0.931, 16.852], [-9.47, -8.615, 16.769], [-6.906, -9.989, 17.653], [-8.105, -6.146, 17.521], [-1.708, -2.319, 17.557], [-5.601, -7.534, 18.4], [-6.894, -3.698, 18.471], [-4.352, -11.392, 18.46], [-5.693, -1.233, 19.408], [-3.088, -8.918, 19.311], [-4.33, -5.06, 19.267], [-8.298, -10.307, 20.245], [-9.505, -6.439, 20.156], [-3.131, -2.616, 20.27], [-8.261, -3.994, 21.007], [-1.91, -0.122, 21.178], [-7.009, -7.829, 21.082], [-7.079, -1.568, 21.99], [-4.413, -9.14, 21.884], [-5.642, -5.363, 21.873]]}}], "notes_on_the_results": {"notes": ["in cells 1 and 2 the two interfaces together are rich in the semiconductor's anions, as the search could choose among a face's endings and add atoms; a real contact with fewer to draw on could have another barrier", "in 1 of its 2 cells the two crystals have mixed, so the interface isn't abrupt: the barrier there is that of the mixed layer found, and not of the contact's own crystal and face, and the interface energy includes the heat of that reaction, as far as this thin cell and short search let it go", "the search could add or remove atoms at the chemical potentials given, as if from a reservoir, and the interface energy includes what that gained; had the two crystals been their only source, with pure elements left over, the same cells would give 1.18 J/m², or less if those elements reacted in turn"]}, "run_times": ["structure search with the learned potential PET-MAD, 2 runs (127 to 161 atoms): 378 to 535 s each on 16 vCPUs (AMD EPYC, Intel Xeon).", "r²SCAN relaxation in our DFT code, 2 runs (127 to 161 atoms): 524 to 619 s each on 16 vCPUs (Intel Xeon).", "r²SCAN single point in our DFT code (127 atoms): 888 s on 16 vCPUs (AMD EPYC).", "r²SCAN single point in our DFT code (161 atoms): 161 s on 16 vCPUs (Intel Xeon)."]}